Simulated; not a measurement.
{"material": "amorphous Tm₀.₇Al₀.₃O₀.₉₁N₀.₃₉ on Si", "family": "amorphous insulators on silicon, germanium and other cubic channels", "design": {"channel": "Si", "host": "Tm", "guest": "Al", "share": 0.3, "nitrogen": 0.3}, "what": "one periodic stack of amorphous Tm₀.₇Al₀.₃O₀.₉₁N₀.₃₉ and Si(001), with two interfaces", "formula": "Al16Tm37N25O58Si88", "method": "A stack is periodic, with two abrupt interfaces on Si(001), and has no native oxide, interlayer, hydrogen or fixed charge. The insulator has just enough extra anions to take the electrons of the faces' cut bonds. The insulator was melted and quenched between the faces by the learned potential PET-MAD, with every mass set to 25 u, under restraints that keep the channel whole, its back bonds free of anions, the anions apart and the film unpolarised. Then r²SCAN relaxed it for up to about eight steps at one k-point, with the channel's inner planes held, and lined up the two sides by the potentials at their atoms. The insulator's edges are medians over 6 cells of the glass alone, which PET-MAD quenched and r²SCAN relaxed. They are from PBE0 with 1/ε∞ of exact exchange, in one snapshot of PET-MAD's zero-point and 300 K vibrations. The channel's edges are HSE06's at r²SCAN's lattice, with the valence edge raised as spin–orbit coupling raises r²SCAN's. The code is our DFT code, but for the channel's lattice and spin–orbit shift and the glass's ε∞, which are VASP's.", "check_against_measurements": {"summary": "This method failed its check, against internal photoemission from one group on 12 channels and photoemission from seven groups on silicon. Between channels, a change in the insulator's conduction edge over the channel's valence edge was 0.68 eV off (root mean square), where 0.5 was allowed and predicting no change gives 0.70. A change of insulator was 0.69 eV off for electrons, against 0.64, and 0.87 for holes, against 0.92. Without silica, both were about twice as far off as predicting no change. Against internal photoemission, the conduction edges of insulators other than silica lay 0.5 eV too low on silicon, on average, and 0.5 eV too high on germanium. Barriers for holes were 0.7 eV too high on average, and Al₂O₃'s and HfO₂'s on silicon 0.9 to 2.3 eV too high. Nine of the alloy channels weren't compared, SiGe among them. The channel's gap, which the barrier for electrons subtracts, is unchecked, as are the density, the permittivity and the bonds.", "properties": {}}, "known_limit": "Where our DFT code holds a lanthanide's 4f shell in the core, it uses pslibrary's PAW files with an added f projector. That projector was set by agreement with VASP, so a repeat in VASP isn't wholly independent.", "caveats": ["The potential feels no long-range field, and it sets where the ions near the interface end up, and so the interface's dipole. Melting eight pairs again in r²SCAN moved their mean barriers by up to 0.7 eV, and the standard errors leave that out.", "A stack has a gap if r²SCAN gives it over 0.3 eV at its one k-point. The others are averaged in, and the mean is unsound if they are the majority.", "The learned potential treated Tm as Lu. DFT has Tm with its 4f shell in the core, so the edges leave out any 4f levels.", "By our own rule, a cell is partly crystallised if its cations' strongest Bragg peak is over half a perfect crystal's. Glassy ones have 0.15 to 0.4 of it, and some lie between.", "The hybrid's gaps of these glasses can miss those of real films by about 2 eV either way. Silica's is 9.9 eV against a measured 8.9 (Afanas'ev and Stesmans, 2000)."], "this_stack": {"electron_barrier_ev": 1.403, "hole_barrier_ev": 1.683, "r2scan_gap_at_one_k_point_ev": 0.208}, "mean_of_all_stacks": {"electron_barrier_ev": 1.471, "hole_barrier_ev": 1.612, "percent_with_a_gap": 70.0}, "partly_crystallised": false, "strongest_bragg_peak_of_the_cations": 0.265, "mean_atom_of_the_channel_faces": {"bonds_to_insulator_anions": 1.938, "bonds_to_insulator_cations": 0.062, "bonds_along_the_face": 0.0, "share_with_under_four_bonds": 0.062}, "largest_force_left_ev_angstrom": 0.239, "quench_ps": 13.8, "structure_from_learned_potential": {"lattice_angstrom": [[10.88, 0.0, 0.0], [0.0, 10.88, 0.0], [0.0, 0.0, 31.085]], "sites_fractional": [["Si", 0.0172, 0.0181, 0.4417], ["Si", 0.226, 0.2225, 0.4418], ["Si", 0.0414, 0.5125, 0.4396], ["Si", 0.2216, 0.7483, 0.4262], ["Si", 0.526, 0.0117, 0.4383], ["Si", 0.7086, 0.2513, 0.445], ["Si", 0.5196, 0.5255, 0.4355], ["Si", 0.7407, 0.7245, 0.4379], ["Si", 0.1313, 0.3664, 0.3936], ["Si", 0.3721, 0.1175, 0.3965], ["Si", 0.1061, 0.8857, 0.388], ["Si", 0.3777, 0.6347, 0.3925], ["Si", 0.6174, 0.3761, 0.3917], ["Si", 0.8689, 0.1381, 0.4022], ["Si", 0.635, 0.8732, 0.3949], ["Si", 0.8811, 0.6122, 0.3955], ["Si", 0.9954, 0.2491, 0.3522], ["Si", 0.2496, 0.0002, 0.3494], ["Si", 0.9915, 0.7455, 0.349], ["Si", 0.2537, 0.4989, 0.3508], ["Si", 0.4926, 0.246, 0.3506], ["Si", 0.757, 0.0064, 0.3529], ["Si", 0.5057, 0.7544, 0.3496], ["Si", 0.75, 0.4977, 0.3501], ["Si", 0.125, 0.125, 0.3062], ["Si", 0.375, 0.375, 0.3062], ["Si", 0.125, 0.625, 0.3062], ["Si", 0.375, 0.875, 0.3062], ["Si", 0.625, 0.125, 0.3062], ["Si", 0.875, 0.375, 0.3062], ["Si", 0.625, 0.625, 0.3062], ["Si", 0.875, 0.875, 0.3062], ["Si", 0.0, 0.0, 0.2625], ["Si", 0.25, 0.25, 0.2625], ["Si", 0.0, 0.5, 0.2625], ["Si", 0.25, 0.75, 0.2625], ["Si", 0.5, 0.0, 0.2625], ["Si", 0.75, 0.25, 0.2625], ["Si", 0.5, 0.5, 0.2625], ["Si", 0.75, 0.75, 0.2625], ["Si", 0.125, 0.375, 0.2187], ["Si", 0.375, 0.125, 0.2187], ["Si", 0.125, 0.875, 0.2187], ["Si", 0.375, 0.625, 0.2187], ["Si", 0.625, 0.375, 0.2187], ["Si", 0.875, 0.125, 0.2187], ["Si", 0.625, 0.875, 0.2187], ["Si", 0.875, 0.625, 0.2187], ["Si", 0.0, 0.25, 0.175], ["Si", 0.25, 0.0, 0.175], ["Si", 0.0, 0.75, 0.175], ["Si", 0.25, 0.5, 0.175], ["Si", 0.5, 0.25, 0.175], ["Si", 0.75, 0.0, 0.175], ["Si", 0.5, 0.75, 0.175], ["Si", 0.75, 0.5, 0.175], ["Si", 0.125, 0.125, 0.1312], ["Si", 0.375, 0.375, 0.1312], ["Si", 0.125, 0.625, 0.1312], ["Si", 0.375, 0.875, 0.1312], ["Si", 0.625, 0.125, 0.1312], ["Si", 0.875, 0.375, 0.1312], ["Si", 0.625, 0.625, 0.1312], ["Si", 0.875, 0.875, 0.1312], ["Si", 0.9993, 0.9956, 0.0853], ["Si", 0.2555, 0.2453, 0.088], ["Si", 0.0006, 0.4938, 0.0864], ["Si", 0.2473, 0.753, 0.0892], ["Si", 0.4983, 0.0011, 0.0892], ["Si", 0.7561, 0.246, 0.085], ["Si", 0.5072, 0.498, 0.0846], ["Si", 0.7481, 0.752, 0.0857], ["Si", 0.127, 0.3587, 0.0443], ["Si", 0.3828, 0.1239, 0.0431], ["Si", 0.1199, 0.8628, 0.0417], ["Si", 0.3781, 0.637, 0.0469], ["Si", 0.6379, 0.3701, 0.0379], ["Si", 0.8843, 0.1236, 0.0384], ["Si", 0.6118, 0.8784, 0.0435], ["Si", 0.8825, 0.6298, 0.0437], ["Si", 0.0528, 0.2103, 0.9904], ["Si", 0.2465, 0.9975, 0.005], ["Si", 0.0337, 0.7036, 0.9936], ["Si", 0.2476, 0.5062, 0.0117], ["Si", 0.5274, 0.2206, 0.9948], ["Si", 0.7299, 0.0087, 0.0015], ["Si", 0.4576, 0.7874, 0.998], ["Si", 0.7628, 0.5172, 0.9968], ["Tm", 0.9102, 0.7666, 0.616], ["N", 0.4928, 0.5033, 0.8984], ["O", 0.1559, 0.7432, 0.7312], ["Tm", 0.5491, 0.1134, 0.8892], ["O", 0.4735, 0.0926, 0.7115], ["N", 0.5141, 0.8155, 0.5895], ["O", 0.965, 0.5823, 0.7808], ["Al", 0.3493, 0.8791, 0.5089], ["N", 0.2288, 0.5044, 0.8195], ["Tm", 0.1099, 0.0725, 0.534], ["O", 0.7088, 0.7099, 0.8953], ["Tm", 0.3365, 0.8208, 0.9093], ["Al", 0.5026, 0.349, 0.6129], ["O", 0.997, 0.3433, 0.8083], ["O", 0.2337, 0.5137, 0.5538], ["N", 0.7152, 0.3499, 0.4888], ["Al", 0.7802, 0.973, 0.6783], ["N", 0.8061, 0.8696, 0.5669], ["O", 0.2061, 0.6554, 0.8996], ["Tm", 0.5544, 0.523, 0.7683], ["N", 0.1381, 0.6321, 0.4467], ["Tm", 0.2797, 0.3068, 0.8393], ["Tm", 0.3031, 0.3593, 0.517], ["O", 0.798, 0.7497, 0.4878], ["O", 0.7691, 0.9124, 0.9649], ["O", 0.848, 0.4748, 0.5617], ["Tm", 0.2606, 0.9884, 0.8326], ["N", 0.1343, 0.5848, 0.9865], ["Al", 0.8357, 0.9669, 0.8454], ["Tm", 0.0247, 0.6031, 0.7154], ["O", 0.7096, 0.285, 0.8857], ["O", 0.9271, 0.153, 0.5492], ["Tm", 0.0417, 0.0994, 0.6646], ["N", 0.1232, 0.1172, 0.461], ["O", 0.5233, 0.4487, 0.5647], ["O", 0.0066, 0.3487, 0.6188], ["Tm", 0.5405, 0.8669, 0.8278], ["Tm", 0.8002, 0.2807, 0.9471], ["Al", 0.5895, 0.6277, 0.9246], ["Tm", 0.2197, 0.8613, 0.5962], ["Al", 0.6238, 0.5439, 0.6658], ["O", 0.8558, 0.4617, 0.9591], ["O", 0.4059, 0.6336, 0.7456], ["N", 0.0437, 0.7732, 0.5583], ["Tm", 0.2769, 0.1918, 0.6108], ["Al", 0.9153, 0.8359, 0.5236], ["N", 0.6482, 0.8723, 0.6718], ["Tm", 0.711, 0.7682, 0.731], ["Tm", 0.9985, 0.8591, 0.762], ["O", 0.2619, 0.4066, 0.9], ["Al", 0.7502, 0.071, 0.7712], ["N", 0.9921, 0.2538, 0.9408], ["N", 0.1814, 0.2494, 0.5509], ["O", 0.6343, 0.6194, 0.4536], ["N", 0.485, 0.1802, 0.6268], ["O", 0.9834, 0.7146, 0.9437], ["Tm", 0.8424, 0.4578, 0.6259], ["Tm", 0.1531, 0.6544, 0.5167], ["Al", 0.3981, 0.396, 0.9322], ["O", 0.25, 0.6747, 0.6236], ["N", 0.6465, 0.3923, 0.6458], ["O", 0.8798, 0.8216, 0.8208], ["O", 0.6704, 0.5764, 0.718], ["Tm", 0.6142, 0.2309, 0.6853], ["N", 0.4894, 0.9541, 0.4894], ["Tm", 0.6288, 0.8642, 0.5375], ["N", 0.1514, 0.0913, 0.9753], ["Tm", 0.9965, 0.3316, 0.5482], ["N", 0.003, 0.47, 0.4906], ["O", 0.4655, 0.4655, 0.4802], ["O", 0.0828, 0.0291, 0.7357], ["Tm", 0.1582, 0.4937, 0.6227], ["O", 0.1322, 0.8343, 0.8158], ["Al", 0.5674, 0.377, 0.5154], ["O", 0.214, 0.1932, 0.6821], ["O", 0.1724, 0.9172, 0.8958], ["Tm", 0.8153, 0.5216, 0.4994], ["Tm", 0.2756, 0.7072, 0.7898], ["Al", 0.0549, 0.4985, 0.8178], ["O", 0.3294, 0.8943, 0.6686], ["O", 0.4697, 0.2471, 0.5234], ["O", 0.4907, 0.7442, 0.9479], ["O", 0.6371, 0.0563, 0.5538], ["O", 0.2824, 0.9796, 0.5453], ["O", 0.7313, 0.6418, 0.6325], ["Tm", 0.3178, 0.6957, 0.6881], ["Tm", 0.0597, 0.5065, 0.9272], ["O", 0.7027, 0.2231, 0.7584], ["Tm", 0.492, 0.9841, 0.645], ["O", 0.3492, 0.4345, 0.9826], ["O", 0.1929, 0.5086, 0.6938], ["O", 0.4981, 0.6385, 0.652], ["O", 0.3574, 0.901, 0.7795], ["Al", 0.5832, 0.3919, 0.8629], ["N", 0.3412, 0.3964, 0.6297], ["N", 0.8776, 0.0954, 0.8103], ["O", 0.2833, 0.1624, 0.7824], ["O", 0.484, 0.3512, 0.7352], ["O", 0.6074, 0.0143, 0.7884], ["O", 0.6459, 0.1252, 0.9762], ["O", 0.9195, 0.9333, 0.8947], ["N", 0.1369, 0.0377, 0.6124], ["O", 0.2566, 0.8344, 0.4668], ["O", 0.347, 0.8932, 0.9803], ["Al", 0.5455, 0.1098, 0.512], ["O", 0.3241, 0.7395, 0.5382], ["O", 0.9142, 0.943, 0.6483], ["O", 0.9794, 0.5654, 0.8652], ["N", 0.4774, 0.2652, 0.8439], ["O", 0.9808, 0.5912, 0.6461], ["O", 0.6445, 0.7168, 0.7931], ["O", 0.1467, 0.1492, 0.8525], ["O", 0.7645, 0.1239, 0.6576], ["Al", 0.3159, 0.5644, 0.8702], ["Tm", 0.0448, 0.7736, 0.8771], ["Tm", 0.8012, 0.302, 0.8184], ["Tm", 0.0588, 0.1634, 0.79], ["Al", 0.7595, 0.8645, 0.9123], ["Tm", 0.8046, 0.0605, 0.5874], ["O", 0.6506, 0.586, 0.9739], ["N", 0.6826, 0.4634, 0.8217], ["Al", 0.611, 0.7553, 0.6315], ["Tm", 0.2935, 0.017, 0.7246], ["O", 0.8966, 0.749, 0.7169], ["Tm", 0.4044, 0.6166, 0.5839], ["Tm", 0.4954, 0.1799, 0.7766], ["O", 0.9725, 0.9431, 0.4857], ["O", 0.4787, 0.2539, 0.9451], ["N", 0.6846, 0.9636, 0.8724], ["O", 0.3923, 0.7094, 0.8496], ["Tm", 0.7944, 0.6343, 0.8311], ["N", 0.618, 0.1289, 0.458], ["Tm", 0.0637, 0.0747, 0.9108], ["O", 0.8091, 0.9667, 0.734], ["N", 0.4177, 0.9728, 0.8727], ["Tm", 0.3134, 0.3565, 0.6978]]}, "structure_after_r2scan": {"lattice_angstrom": [[10.88, 0.0, 0.0], [0.0, 10.88, 0.0], [0.0, 0.0, 31.085]], "sites_fractional": [["Si", 0.0131, 0.0212, 0.4455], ["Si", 0.226, 0.221, 0.4441], ["Si", 0.0465, 0.5009, 0.4419], ["Si", 0.2154, 0.7405, 0.428], ["Si", 0.526, 0.0143, 0.4346], ["Si", 0.7071, 0.2554, 0.4436], ["Si", 0.5198, 0.5258, 0.4363], ["Si", 0.7403, 0.7243, 0.4395], ["Si", 0.134, 0.363, 0.3927], ["Si", 0.3648, 0.1201, 0.395], ["Si", 0.1035, 0.8861, 0.3906], ["Si", 0.3765, 0.6337, 0.3932], ["Si", 0.6153, 0.3798, 0.3902], ["Si", 0.8689, 0.1385, 0.4015], ["Si", 0.6372, 0.8722, 0.3937], ["Si", 0.8827, 0.6102, 0.3969], ["Si", 0.9966, 0.2485, 0.3519], ["Si", 0.2466, 0.9975, 0.3497], ["Si", 0.9923, 0.7454, 0.3504], ["Si", 0.2534, 0.4982, 0.351], ["Si", 0.4915, 0.2453, 0.3505], ["Si", 0.7586, 0.0064, 0.3525], ["Si", 0.5048, 0.7528, 0.3499], ["Si", 0.7511, 0.4994, 0.3503], ["Si", 0.125, 0.125, 0.3062], ["Si", 0.375, 0.375, 0.3062], ["Si", 0.125, 0.625, 0.3062], ["Si", 0.375, 0.875, 0.3062], ["Si", 0.625, 0.125, 0.3062], ["Si", 0.875, 0.375, 0.3062], ["Si", 0.625, 0.625, 0.3062], ["Si", 0.875, 0.875, 0.3062], ["Si", 0.0, 0.0, 0.2625], ["Si", 0.25, 0.25, 0.2625], ["Si", 0.0, 0.5, 0.2625], ["Si", 0.25, 0.75, 0.2625], ["Si", 0.5, 0.0, 0.2625], ["Si", 0.75, 0.25, 0.2625], ["Si", 0.5, 0.5, 0.2625], ["Si", 0.75, 0.75, 0.2625], ["Si", 0.125, 0.375, 0.2187], ["Si", 0.375, 0.125, 0.2187], ["Si", 0.125, 0.875, 0.2187], ["Si", 0.375, 0.625, 0.2187], ["Si", 0.625, 0.375, 0.2187], ["Si", 0.875, 0.125, 0.2187], ["Si", 0.625, 0.875, 0.2187], ["Si", 0.875, 0.625, 0.2187], ["Si", 0.0, 0.25, 0.175], ["Si", 0.25, 0.0, 0.175], ["Si", 0.0, 0.75, 0.175], ["Si", 0.25, 0.5, 0.175], ["Si", 0.5, 0.25, 0.175], ["Si", 0.75, 0.0, 0.175], ["Si", 0.5, 0.75, 0.175], ["Si", 0.75, 0.5, 0.175], ["Si", 0.125, 0.125, 0.1312], ["Si", 0.375, 0.375, 0.1312], ["Si", 0.125, 0.625, 0.1312], ["Si", 0.375, 0.875, 0.1312], ["Si", 0.625, 0.125, 0.1312], ["Si", 0.875, 0.375, 0.1312], ["Si", 0.625, 0.625, 0.1312], ["Si", 0.875, 0.875, 0.1312], ["Si", 0.9991, 0.9966, 0.0856], ["Si", 0.2543, 0.2471, 0.0888], ["Si", 0.9989, 0.4959, 0.087], ["Si", 0.2464, 0.7552, 0.0896], ["Si", 0.4962, 0.0035, 0.0901], ["Si", 0.7545, 0.2484, 0.0853], ["Si", 0.5051, 0.5015, 0.085], ["Si", 0.7469, 0.7534, 0.0865], ["Si", 0.127, 0.3633, 0.0457], ["Si", 0.382, 0.1278, 0.044], ["Si", 0.1198, 0.865, 0.0421], ["Si", 0.3781, 0.6423, 0.0469], ["Si", 0.6357, 0.3753, 0.0388], ["Si", 0.8854, 0.1281, 0.0391], ["Si", 0.6112, 0.8815, 0.0451], ["Si", 0.8825, 0.634, 0.0446], ["Si", 0.0556, 0.2178, 0.992], ["Si", 0.2457, 0.0027, 0.0068], ["Si", 0.0332, 0.7056, 0.9947], ["Si", 0.2464, 0.5105, 0.0129], ["Si", 0.5259, 0.2269, 0.9966], ["Si", 0.7282, 0.0145, 0.0042], ["Si", 0.4569, 0.7964, 0.9991], ["Si", 0.76, 0.5236, 0.9985], ["Tm", 0.9358, 0.7844, 0.6196], ["N", 0.4924, 0.5144, 0.9013], ["O", 0.1768, 0.7499, 0.7323], ["Tm", 0.5523, 0.1251, 0.8903], ["O", 0.4766, 0.1185, 0.7136], ["N", 0.5209, 0.8574, 0.5975], ["O", 0.9855, 0.6161, 0.782], ["Al", 0.3596, 0.8775, 0.505], ["N", 0.2372, 0.5222, 0.8226], ["Tm", 0.123, 0.0553, 0.541], ["O", 0.7133, 0.7189, 0.8987], ["Tm", 0.3434, 0.8366, 0.9091], ["Al", 0.5344, 0.3576, 0.6149], ["O", 0.0006, 0.369, 0.8079], ["O", 0.2469, 0.5212, 0.5555], ["N", 0.7159, 0.3487, 0.488], ["Al", 0.8217, 0.993, 0.6843], ["N", 0.8002, 0.8687, 0.5721], ["O", 0.2175, 0.6714, 0.9031], ["Tm", 0.5744, 0.5394, 0.7692], ["N", 0.137, 0.6237, 0.4499], ["Tm", 0.2858, 0.3215, 0.8396], ["Tm", 0.2989, 0.3618, 0.5164], ["O", 0.7951, 0.7498, 0.4895], ["O", 0.7665, 0.9194, 0.9674], ["O", 0.8568, 0.4658, 0.5618], ["Tm", 0.2587, 0.9986, 0.8303], ["N", 0.1303, 0.585, 0.9877], ["Al", 0.8419, 0.9802, 0.8494], ["Tm", 0.0447, 0.6148, 0.7153], ["O", 0.712, 0.2972, 0.8892], ["O", 0.947, 0.14, 0.5733], ["Tm", 0.0473, 0.1428, 0.6404], ["N", 0.12, 0.1187, 0.4643], ["O", 0.5495, 0.4516, 0.5652], ["O", 0.0201, 0.353, 0.621], ["Tm", 0.5442, 0.8823, 0.8259], ["Tm", 0.8018, 0.2847, 0.9501], ["Al", 0.5904, 0.6387, 0.927], ["Tm", 0.2976, 0.8734, 0.6008], ["Al", 0.6451, 0.5656, 0.6666], ["O", 0.8506, 0.4678, 0.9606], ["O", 0.4245, 0.6446, 0.7472], ["N", 0.0429, 0.7818, 0.5562], ["Tm", 0.3158, 0.1971, 0.609], ["Al", 0.9081, 0.8389, 0.5264], ["N", 0.6869, 0.8945, 0.6724], ["Tm", 0.7371, 0.7834, 0.7318], ["Tm", 0.0175, 0.8553, 0.7684], ["O", 0.2602, 0.4163, 0.9029], ["Al", 0.7659, 0.0874, 0.7752], ["N", 0.9984, 0.2691, 0.9431], ["N", 0.1886, 0.2495, 0.555], ["O", 0.634, 0.6189, 0.4538], ["N", 0.5316, 0.1883, 0.6269], ["O", 0.9826, 0.7243, 0.9458], ["Tm", 0.8592, 0.4734, 0.6264], ["Tm", 0.1725, 0.6729, 0.5201], ["Al", 0.398, 0.4039, 0.9341], ["O", 0.2698, 0.6815, 0.624], ["N", 0.6684, 0.4112, 0.6488], ["O", 0.8932, 0.8352, 0.826], ["O", 0.6928, 0.5934, 0.719], ["Tm", 0.6411, 0.2533, 0.6905], ["N", 0.4947, 0.9542, 0.4849], ["Tm", 0.6259, 0.8707, 0.5386], ["N", 0.1522, 0.0983, 0.9775], ["Tm", 0.0, 0.3207, 0.5501], ["N", 0.0041, 0.445, 0.49], ["O", 0.468, 0.4648, 0.4811], ["O", 0.1153, 0.024, 0.7578], ["Tm", 0.1748, 0.4959, 0.6238], ["O", 0.1491, 0.828, 0.8206], ["Al", 0.5698, 0.375, 0.5156], ["O", 0.2216, 0.2051, 0.6793], ["O", 0.1768, 0.9328, 0.8965], ["Tm", 0.8236, 0.5174, 0.4999], ["Tm", 0.2915, 0.7141, 0.7918], ["Al", 0.0637, 0.5204, 0.8191], ["O", 0.3538, 0.9005, 0.6743], ["O", 0.4679, 0.2476, 0.5241], ["O", 0.4941, 0.7574, 0.9493], ["O", 0.6543, 0.0631, 0.5438], ["O", 0.3008, 0.9812, 0.5407], ["O", 0.7522, 0.6593, 0.633], ["Tm", 0.3372, 0.7027, 0.6897], ["Tm", 0.0625, 0.4989, 0.9284], ["O", 0.7215, 0.2405, 0.7616], ["Tm", 0.5184, 0.0022, 0.6566], ["O", 0.3489, 0.4376, 0.9848], ["O", 0.2115, 0.5136, 0.6943], ["O", 0.5205, 0.6585, 0.6515], ["O", 0.3704, 0.9168, 0.7802], ["Al", 0.5875, 0.4056, 0.866], ["N", 0.3711, 0.4065, 0.6303], ["N", 0.8837, 0.1158, 0.8176], ["O", 0.2944, 0.1951, 0.781], ["O", 0.5055, 0.3671, 0.7371], ["O", 0.6196, 0.0325, 0.7886], ["O", 0.6445, 0.1313, 0.979], ["O", 0.9227, 0.9467, 0.8993], ["N", 0.1874, 0.0378, 0.612], ["O", 0.249, 0.8209, 0.4708], ["O", 0.3474, 0.901, 0.9817], ["Al", 0.5443, 0.1124, 0.5079], ["O", 0.3619, 0.7419, 0.5383], ["O", 0.9405, 0.9687, 0.6472], ["O", 0.986, 0.5745, 0.8676], ["N", 0.4837, 0.2813, 0.8459], ["O", 0.004, 0.6008, 0.6454], ["O", 0.6606, 0.7328, 0.7938], ["O", 0.1518, 0.1655, 0.8526], ["O", 0.7952, 0.1455, 0.6667], ["Al", 0.3237, 0.5788, 0.8736], ["Tm", 0.0532, 0.7823, 0.8817], ["Tm", 0.8092, 0.319, 0.8225], ["Tm", 0.0631, 0.1834, 0.792], ["Al", 0.7621, 0.8747, 0.9147], ["Tm", 0.7805, 0.0631, 0.5952], ["O", 0.6484, 0.5959, 0.9768], ["N", 0.6896, 0.481, 0.8264], ["Al", 0.6375, 0.7814, 0.6307], ["Tm", 0.2932, 0.033, 0.7246], ["O", 0.9213, 0.7673, 0.7129], ["Tm", 0.4205, 0.6043, 0.5864], ["Tm", 0.5037, 0.1971, 0.7785], ["O", 0.9599, 0.954, 0.4893], ["O", 0.4782, 0.2605, 0.9469], ["N", 0.6879, 0.9724, 0.8743], ["O", 0.4059, 0.7214, 0.8517], ["Tm", 0.7978, 0.6522, 0.8367], ["N", 0.6086, 0.138, 0.4526], ["Tm", 0.0682, 0.0878, 0.9107], ["O", 0.8368, 0.9804, 0.7406], ["N", 0.4202, 0.9898, 0.8708], ["Tm", 0.3325, 0.3599, 0.6992]]}, "definitions": "The barrier for holes is the channel's valence edge less the insulator's, and that for electrons is the insulator's conduction edge less the channel's. By our own rule, the glass's valence edge passes over one filled level for every 20 anions, which in oxides usually puts it 0.2 to 0.7 eV under the highest, and with nitrogen can put it further. Its conduction edge passes over up to as many empty levels that are spread over fewer than ten atoms.", "run_times": ["r²SCAN and HSE06 on the channel's crystal in our DFT code (8 atoms): 26 s on 16 vCPUs (Intel Xeon).", "melt, quench and vibrations of the glass with PET-MAD, 6 runs (106 atoms): 1,789 to 2,173 s each on 4 vCPUs (AMD EPYC).", "r²SCAN relaxation of the glass in our DFT code, 6 runs (106 atoms): 152 to 330 s each on 16 vCPUs (AMD EPYC, Intel Xeon).", "levels of the glass in our DFT code, once with HSE06 and twice with dielectric-dependent PBE0, 6 runs (106 atoms): 190 to 588 s each on 16 vCPUs (AMD EPYC, Intel Xeon).", "melt and quench of the insulator on the channel with PET-MAD, 10 runs (224 atoms): 635 to 2,392 s each on 16 vCPUs (AMD EPYC, Intel Xeon).", "r²SCAN relaxation of the stack in our DFT code, 10 runs (224 atoms): 173 to 443 s each on 16 vCPUs (AMD EPYC, Intel Xeon)."]}